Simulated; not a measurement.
{"formula": "La2PdPt6B", "space_group": "R-3m", "property": "relaxed structure and formation energy", "method": {"name": "r²SCAN", "program": "our DFT code", "known_error": "On alloys and other crystals with few anions or none in our tests, it missed measured formation enthalpies by 0.05 eV per atom and volumes by 1.5% on average. Its competing phases and elements may have used any of our builds. Put on one zero, their energies agreed within 0.13 meV per atom in nine of ten, but about one magnetic run in fifty ended in another state."}, "notes": ["A learned potential took the relaxation's first steps, and DFT finished it. No distortion of lower symmetry was looked for, except any that an order of spins or orbitals brings, so the crystal may be unstable against one.", "The values with spin–orbit coupling rest on a further run, with no atom moved. All the others leave it out. In our tests on six compounds, our DFT code and VASP differed by 0.01 eV per atom on average in the coupling's effect on the formation energy.", "The hull is built from a list of measured and predicted phases of these elements, in the same method. Most of those were relaxed by a learned potential and then loosely by DFT, which in a few left the potential's cell as it was.", "In our tests the cohesive energies of 22 transition metals missed by 0.4 eV per atom on average, and a compound carries its elements' errors in proportion.", "The states at the Fermi level are averaged over about 0.1 eV.", "Our list of phases has no other structure of this formula, so none was compared."], "structure": {"cell": {"a": 5.61, "c": 20.664}, "sites": [["La", "6c", 0, 0, 0.2876], ["Pd", "3a", 0, 0, 0], ["Pt", "18h", 0.1613, 0.8387, 0.1055], ["B", "3b", 0, 0, 0.5]], "relaxed_in": "r²SCAN", "before_relaxation": {"source": "a calculated one from the Alexandria database", "space_group": "R-3m", "cell": {"a": 5.663, "c": 20.693}, "sites": [["La", "6c", 0, 0, 0.2871], ["Pd", "3a", 0, 0, 0], ["Pt", "18h", 0.1609, 0.8391, 0.1059], ["B", "3b", 0, 0, 0.5]]}}, "values": {"formation_energy_eV_per_atom": -0.865, "energy_above_hull_meV_per_atom": 71, "cohesive_energy_eV_per_atom": 6.09, "band_gap_eV": 0.0, "states_at_fermi_level_per_eV_per_atom": 0.7, "unenhanced_sommerfeld_coefficient_mJ_per_K2_per_mol_of_atoms": 1.64, "density_g_per_cm3": 13.85, "volume_Å3_per_atom": 18.77, "magnetic_order": "none", "formation_energy_with_spin_orbit_eV_per_atom": -0.832, "band_gap_with_spin_orbit_eV": 0.0, "states_at_fermi_level_with_spin_orbit_per_eV_per_atom": 0.67, "dimensions_of_bonding": 3, "is_polar": false, "nearest_neighbours_Å": {"Pt–B": 2.1, "Pd–Pt": 2.69, "La–Pt": 3.07}, "neighbours": {"La": "9 Pt (6 at 3.07 and 3 at 3.55 Å), 3 Pd at 3.37 Å and 3 La at 3.75 Å", "Pd": "6 Pt at 2.69 Å and 6 La at 3.37 Å [icosahedron]", "Pt": "1 B at 2.10 Å, 1 Pd at 2.69 Å, 6 Pt (2 at 2.71, 2 at 2.90 and 2 at 3.03 Å) and 3 La (2 at 3.07 and 1 at 3.55 Å)", "B": "6 Pt at 2.10 Å [BPt₆ octahedron]"}, "lowest_mixture_of_other_formulas": [{"formula": "LaPdPt3B", "space_group": "P6/mmm", "share_of_atoms": 0.446, "formation_energy_eV_per_atom": -0.872, "structure_is_from": "OQMD"}, {"formula": "La2Pt8B", "space_group": "Amm2", "share_of_atoms": 0.282, "formation_energy_eV_per_atom": -0.911, "structure_is_by_analogy": true}, {"formula": "La3Pd2Pt7", "space_group": "R-3m", "share_of_atoms": 0.154, "formation_energy_eV_per_atom": -1.001, "structure_is_from": "Alexandria"}, {"formula": "La7Pt16", "space_group": "I-42m", "share_of_atoms": 0.118, "formation_energy_eV_per_atom": -1.148, "structure_is_by_analogy": true}], "energy_above_that_mixture_meV_per_atom": 71}, "notes_on_the_results": {"notes": ["The formation energy is relative to double hcp La, fcc Pd (ferromagnetic in r²SCAN, unlike the real metal; the moments lower that metal by about 10 meV per Pd atom), fcc Pt and α-rhombohedral B.", "No lower state came from starting with parallel or opposed spins."]}, "run_times": {"relaxation_and_ground_state": ["The learned potential PET-MAD, first guess at the structure, which DFT may not use (10 atoms): 18 s on 4 vCPUs (AMD EPYC).", "Our DFT code, r²SCAN single point, 7 runs (10 atoms): from 10 s (200 k-points, light settings) to 39 s (675 k-points) on 4 vCPUs (Intel Xeon), summing to 2.2 min.", "Our DFT code, r²SCAN single point, 3 runs (20 atoms, spin-polarised, light settings): from 9 s (98 k-points) to 29 s (100 k-points) on 16 vCPUs, summing to 64 s.", "Our DFT code, r²SCAN relaxation (10 atoms, 245 k-points, 7 steps): 10 s on 16 vCPUs (AMD EPYC).", "Our DFT code, r²SCAN single point with band energies (10 atoms, 245 k-points, bands at 154 k-points): 11 s on 16 vCPUs (Intel Xeon).", "Our DFT code, r²SCAN single point with density of states (10 atoms, 108 k-points, 864-point k-mesh for the density of states): 33 s on 4 vCPUs (Intel Xeon).", "Our DFT code, r²SCAN+SOC single point with density of states (10 atoms, 108 k-points, 864-point k-mesh for the density of states): 17 s on 16 vCPUs (AMD EPYC).", "Together these used 39 vCPU-minutes."]}}